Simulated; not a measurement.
{"formula": "Co2TiSi", "space_group": "Fm-3m", "property": "relaxed structure and ground state", "method": {"name": "OFR2", "program": "VASP 6.6.1", "in_general": "The crystal is relaxed with density functional theory in VASP, a plane-wave PAW code, using OFR2, a meta-GGA functional that takes the density's Laplacian in place of the orbitals' kinetic energy, with spin. DFT starts from a learned potential's guess (PET-MAD or PET-OMat) where that lies near the starting structure, and from the starting structure too where the guess goes far. A few collinear magnetic orders are tried wherever a moment survives, and the relaxation keeps the starting symmetry unless such an order lowers it. All this is at 0 K, for perfectly ordered crystals, without zero-point energy, spin–orbit coupling, a Hubbard U or long-range dispersion forces. VASP gives the energies, forces and stresses, and our own optimiser moves the atoms and the cell, with the stress corrected for the finite cutoff. In our tests 14 of 17 magnets with up to four atoms gave a result, for 4 to 38 core-hours each, and most larger ones hadn't after three hours on 16 CPUs. Its stress missed its energy's slope by enough to move the volumes of elemental H, Mn and Fe by 4 to 5%, and its forces on Zr were noisy by up to 0.08 eV/Å. Two elements that it doesn't take here converged in it to energies that seem too low by over 0.1 eV per atom, and a compound could do the same.", "caveats": ["In our tests this functional took one or more elements, which it isn't run on, to energies that seem too low by over 0.1 eV per atom. A compound could do the same."]}, "values": {"volume_Å3_per_atom": 11.56, "density_g_per_cm3": 6.96, "formation_energy_eV_per_atom": -0.706, "band_gap_eV": 0.0, "magnetic_order": "ferromagnetic", "net_spin_moment_μB_per_formula_unit": 2.0, "largest_atomic_spin_moment_μB": 1.05}, "structure": {"cell": {"a": 5.697}, "sites": [["Co", "8c", 0.25, 0.25, 0.25], ["Ti", "4a", 0, 0, 0], ["Si", "4b", 0.5, 0.5, 0.5]], "relaxed_in": "OFR2", "starting_structure": "a calculated one from the Materials Project", "before_relaxation": {"space_group": "Fm-3m", "cell": {"a": 5.716}, "sites": [["Co", "8c", 0.25, 0.25, 0.25], ["Ti", "4a", 0, 0, 0], ["Si", "4b", 0.5, 0.5, 0.5]]}}, "notes_on_the_results": {"notes": ["Relaxed Co₂TiSi: space group Fm-3m, 4 atoms in the primitive cell, 11.56 Å³ per atom, 6.96 g/cm³", "Neighbours: Co has 4 Ti at 2.47 Å, 4 Si at 2.47 Å and 6 Co at 2.85 Å. Ti has 8 Co at 2.47 Å and 6 Si at 2.85 Å. Si has 8 Co at 2.47 Å and 6 Ti at 2.85 Å.", "Formation energy: −0.706 eV per atom, from ferromagnetic hcp Co (space group P6_3/mmc), hcp Ti (space group P6_3/mmc) and Si (space group Fd-3m).", "Magnetism: ferromagnetic, with a net moment of 2.00 μB per formula unit (μ₀M = 0.504 T). The moments within atomic spheres, whose radii are about 0.4 of each atom's shortest bond and so grow with it, are Co 1.05 μB.", "This is the lowest state found from eight collinear starts. On the structure relaxed from parallel spins, rougher runs with fewer k-points give the states these energies in meV per Co, by the share of Co–Co pairs that are opposed: parallel, 0; 1/6 at 2.84 Å, +63; half at 2.84 Å (0.8 μB on Co), +109; 1/3 at 2.84 Å, +113. With each relaxed and with the full k-points, the best other state of short period lies 106 meV per Co higher. An order that turns over less often, as with two layers up and two down, or unevenly, as with one spin in four, lies closer to parallel spins, at +63 meV per Co in the rougher runs, but isn't counted as the best other state. The list leaves out further states, from +136 up.", "Band gap (OFR2): none, so it is a metal. Its electrons could fill whole bands, but these overlap the next by at least 0.79 eV. The density of states at the Fermi level, averaged over about 0.1 eV, is 0.24 per eV per atom. Its spin polarisation is 100%, in favour of the majority spin. It is a half-metal: the minority spin has a gap of 1.23 eV, with the Fermi level 0.69 eV above the gap's lower edge."]}, "run_times": {"this_calculation": ["VASP, OFR2 single point, 8 runs (light settings): from 59 s (4 atoms, 8×8×8 k-mesh) to 8.0 min (8 atoms, 256 k-points, spin-polarised) on 4 vCPUs, summing to 30 min.", "VASP, OFR2 single point, 3 runs (spin-polarised): from 5.5 min (16 atoms, 128 k-points, light settings) to 11 min (8 atoms, 500 k-points) on 16 vCPUs, summing to 22 min.", "The learned potential PET-OMat, finite-difference Hessian to precondition DFT's relaxation, 5 runs: from 6 s to 11 s (both of those: 8 atoms) on 4 vCPUs (AMD EPYC), summing to 44 s.", "VASP, OFR2 relaxation (4 atoms, 432 k-points, spin-polarised, 3 steps): 4.2 min on 4 vCPUs (Intel Xeon).", "VASP, OFR2 relaxation, 4 runs (spin-polarised): from 22 min (4 atoms, 13×13×13 k-mesh, 3 steps) to 66 min (8 atoms, 256 k-points, 8 steps) on 16 vCPUs (AMD EPYC), summing to 2.3 h.", "VASP, OFR2 single point with band energies (4 atoms, 13×13×13 k-mesh, bands at 108 k-points, spin-polarised): 4.3 min on 16 vCPUs (AMD EPYC).", "Together these used 46 vCPU-hours."]}}